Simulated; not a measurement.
{"formula": "Ti6CoRh", "space_group": "I4/mmm", "property": "altermagnetism and spin splitting", "method": {"name": "r²SCAN", "program": "dft", "known_error": "Its classing of a given order agreed with a second analysis for all 137 antiferromagnets in our tests, so it is as sure as the calculated order and structure."}, "notes": ["The remaining notes are on the crystal's structure and ground state.", "r²SCAN puts the magnetic metals Cr, Fe and Co too low in energy beside many of their compounds, so one that has been made can seem unstable, most of all where that element is among its competing phases.", "r²SCAN can give a metal moments that are too large, or that the real one lacks, and can choose the wrong order."], "structure": {"cell": {"a": 4.281, "c": 13.551}, "sites": [["Ti", "4e", 0, 0, 0.2486], ["Ti", "8g", 0, 0.5, 0.1134], ["Co", "2a", 0, 0, 0], ["Rh", "2b", 0, 0, 0.5]], "relaxed_in": "r²SCAN", "starting_structure": "a calculated one from the Alexandria database"}, "values": {"is_altermagnet": false, "largest_spin_moment_within_a_sphere_μB": 1.42}, "ground_state": {"method": "r²SCAN", "program": "dft", "energy_above_hull_meV_per_atom": 51, "magnetic_order": "antiferromagnetic"}, "notes_on_the_results": {"notes": ["In the calculated order, spins are parallel out to 6.05 Å, and opposed in all of the Co–Co pairs at 7.42 Å and in none at 8.56 Å. The real crystal's pattern can be another.", "It isn't an altermagnet, since a translation takes one spin's atoms to the other's, which makes the two spins' bands the same at every k-point. None of the orders that were searched is one."]}}